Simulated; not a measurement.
{"step": "HCl* → Cl* + H*", "covered_by": "Cl*, 7 in the cell, or 6.9 a nm²", "face": "RhAl(110)", "about": "Part of a network of reactions for the thermal atomic layer deposition of RhAl on itself. The slab was cut from the crystal at rev-vdW-DF2's lattice (a = 2.990 Å), and is 6.4 Å thick, with its lowest 50% of atoms held and Al and Rh outermost. In rev-vdW-DF2 it had the lowest surface energy of 8 endings of 5 low-index faces that aren't polar, each in its smallest cell, at chemical potentials midway between those of the film's equilibria with its two neighbouring solids. In rev-vdW-DF2's tests of this slab with Cl, CO and an adatom, a finer k-mesh than the energies' moved an energy of adsorption by up to 0.04 eV (2.3%), a wider cell (where the site was the same) by 0.009 eV (0.5%), and more held layers by 0.06 eV (3.7%), where the percentages are of those energies' mean size.", "method": "Plane-wave PAW DFT in our DFT code. rev-vdW-DF2 made the structures and vibrations, from starts that learned potentials proposed, and r²SCAN+rVV10, optB88-vdW and RPBE are single points on those structures. optB88-vdW is close kin to rev-vdW-DF2, so their agreement shows little. RPBE has no dispersion, so it binds large fragments too weakly, to the slab and to each other. A star marks what is adsorbed. Energies are electronic, with no zero-point energy unless they say so. PET-MAD ran with D3 dispersion. The slab is Al32Rh32, with its lowest 32 atoms held, in a cell of 1.01 nm² by 22.5 Å, with a dipole correction. Its k-mesh is 2×2 shifted for structures and 3×3 for energies, which are extrapolated from a Gaussian smearing of 0.2 eV. Each energy had a search for lower electronic states. rev-vdW-DF2's also tested for a magnet, and the other methods have spin only where it found one. In a bond or a structure the slab's atoms are marked (s) and the layer's (l), and z is from the slab's highest atom under the layer alone. Atoms count as bonded within 1.22 times the sum of their covalent radii plus 0.1 Å, and hollows of different stacking aren't told apart. Wavenumbers are with the slab held still, so by the reduced mass the stretch of a bond to one of its atoms is too low, by up to about half where that atom is much the lighter. The layer is held still too, so the stretch of a heavy atom's bond to one of its light atoms can be several times too low. The layer's copies are spectators, and whatever the equation names is added to them. Every structure has that same count, which stay whole on the slab but are arranged anew, and its energy is taken against the layer alone, as its own search arranged it, which needn't be the lowest way. What is added can squeeze the spectators into the rest of a small cell, which can cost more than on a wide face at this coverage. Only a metal atom that is added, bare or in a complex, may bond to spectators, and not if one of its ligands is their like. Any other bond to one counts as another species, and so as another step. Whether such a layer would form, or last at a process's temperature, isn't tested here. Each reactant and product is at its lowest found, in a cell of its own with the whole layer.", "the_layer_alone_in_rev-vdW-DF2": {"copies_by_their_bonds": {"Cl to 1 Al and 1 Rh": 4, "Cl to 2 Al and 1 Rh": 2, "Cl to 1 Al and 2 Rh": 1}}, "search": "The learned potential PET-MAD began 18 scans and 40 guesses with the bonds half made, tried tops in 64 further arrangements of the spectators, and refined the lowest. DFT tried 3 of its lowest paths, and a lower one may exist. Moves between sites, of the spectators too, are taken to be faster than the step.", "known_errors": ["Against 15 barriers of small molecules on Ru, Rh, Ir and NiAl, derived from measurements (three are those of functionals that match molecular beams, one of them RPBE), the mean absolute error was 0.41 eV (46% of the mean size) in rev-vdW-DF2, 0.50 (55%) in r²SCAN+rVV10, 0.35 (39%) in optB88-vdW and 0.16 (18%) in RPBE. On average rev-vdW-DF2 put the 7 from the gas 0.56 eV (77%) too low, the 5 splittings on the surface 0.29 eV (31%) too low and the 3 recombinations 0.28 eV (22%) too high. In rev-vdW-DF2, 29 differences between them of over 0.2 eV (0.87 on average) were 58% off, and 86% had the right sign. So rev-vdW-DF2 missed our pass mark (0.2 eV and 25%, with differences under 50% off and 85% right in sign). RPBE met it. Trends between faces are barely tested. No measured case had a halogen, a precursor or a large ligand, or was on Mo or a silicide.", "That check is of clean faces. Among spectators only two values were checked, water's binding among O on Ru and CO's barrier to burning among O on Rh (with 0.44 of a layer, against the measured 0.5), and the mean absolute error was 0.18 eV (20% of the mean size) in rev-vdW-DF2, 0.33 (37%) in r²SCAN+rVV10, 0.18 (21%) in optB88-vdW and 0.27 (30%) in RPBE. These are too few for a pass.", "A lower arrangement may exist. A fragment that is no step's reactant has seldom had such a start.", "Of 161 random states and tops on covered faces, a search twice as long from another seed found one lower by over 0.1 eV for 29 (18%), by 1.12 eV at most, and only a higher one for 25. It found one for 1 of the 2 that had none.", "In 14 random cases with no spin in the narrower cells, VASP's r²SCAN+rVV10 gave the saddles' heights over their two ends within 0.008 eV of this program's on average (1.0% of their mean size), and 0.04 eV at worst."], "outcome": "The top is a saddle that was converged on DFT's forces, with a negative curvature along its mode. DFT relaxations from its two sides gave the structures before and after it. Those could stop at 0.05 eV/Å, so either may be a shelf and no true minimum.", "top_above_the_reactants_eV": {"covered": {"rev-vdW-DF2": 0.28, "r²SCAN+rVV10": 0.3, "optB88-vdW": 0.33, "RPBE": 0.4, "range": "0.12 eV, 37% of their mean size (0.05 eV without RPBE)"}}, "top_above_the_free_molecule_eV": {"covered": {"rev-vdW-DF2": -0.05, "r²SCAN+rVV10": -0.13, "optB88-vdW": -0.08, "RPBE": 0.57, "range": "0.70 eV, 337% of their mean size (0.08 eV without RPBE)", "signs": "differ, but only by RPBE's"}, "clean": {"rev-vdW-DF2": -0.19, "r²SCAN+rVV10": -0.28, "optB88-vdW": -0.17, "RPBE": 0.25}}, "top_above_the_products_eV": {"covered": {"rev-vdW-DF2": 1.14, "r²SCAN+rVV10": 1.16, "optB88-vdW": 1.14, "RPBE": 1.1, "range": "0.06 eV, 5% of their mean size (0.02 eV without RPBE)"}, "clean": {"rev-vdW-DF2": 1.58, "r²SCAN+rVV10": 1.74, "optB88-vdW": 1.56, "RPBE": 1.42}}, "reaction_energy_eV": {"covered": {"rev-vdW-DF2": -0.85, "r²SCAN+rVV10": -0.86, "optB88-vdW": -0.82, "RPBE": -0.71, "range": "0.15 eV, 19% of their mean size (0.04 eV without RPBE)", "signs": "agree"}}, "rise_of_the_top_from_the_clean_face_eV": {"rev-vdW-DF2": 0.14, "r²SCAN+rVV10": 0.15, "optB88-vdW": 0.09, "RPBE": 0.31, "range": "0.22 eV, 128% of their mean size (0.06 eV without RPBE)", "signs": "agree"}, "rates": {"about": "By transition-state theory, at kT/h over the highest in free energy of the top and the two sides, with no tunnelling, diffusion or count of equivalent paths. Where two fragments meet, a constant is per site, and is to be multiplied by both coverages. The adsorbate's atoms vibrate harmonically on a rigid slab, with imaginary modes and those under 50 cm⁻¹ raised to that, which understates the entropy of what is loosely bound. They leave out the layer's own vibrations and the entropy of its arrangements.", "°C": [200, 300, 400], "forward": {"rev-vdW-DF2_zero_point_change_to_the_top_eV": -0.07, "rev-vdW-DF2_prefactor_over_the_top_at_300_°C_per_s": "8.2e+12", "log10_rate_constant_per_s": {"rev-vdW-DF2": [10.6, 11.1, 11.4], "r²SCAN+rVV10": [10.4, 10.9, 11.2], "optB88-vdW": [10.1, 10.7, 11.1], "RPBE": [9.4, 10.1, 10.6], "range": [1.2, 1.0, 0.8], "range_without_RPBE": [0.5, 0.4, 0.3]}}, "backward": {"rev-vdW-DF2_zero_point_change_to_the_top_eV": -0.09, "rev-vdW-DF2_prefactor_over_the_top_at_300_°C_per_s": "1.3e+13", "log10_rate_constant_per_s": {"rev-vdW-DF2": [1.8, 3.9, 5.3], "r²SCAN+rVV10": [1.5, 3.6, 5.1], "optB88-vdW": [1.7, 3.8, 5.2], "RPBE": [2.2, 4.2, 5.6], "range": [0.7, 0.6, 0.5], "range_without_RPBE": [0.3, 0.3, 0.2]}}, "from_the_gas": {"about": "Of an ideal gas that is trapped at every collision, and then either leaves or takes this step, on 15 sites a nm². It assumes a free way to where the path begins, which may be a ready hole in the layer, so the real chance may be orders of magnitude lower.", "collisions_per_site_and_s_at_10_Pa": [13000.0, 12000.0, 11000.0], "log10_chance_per_collision_if_the_way_in_is_free": {"rev-vdW-DF2": [-1.5, -1.6, -1.6], "r²SCAN+rVV10": [-0.7, -0.9, -1.1], "optB88-vdW": [-1.2, -1.3, -1.4], "RPBE": [-8.1, -7.0, -6.3], "range": [7.4, 6.1, 5.2], "range_without_RPBE": [0.8, 0.7, 0.5]}}}, "in_rev-vdW-DF2": {"apart": {"HCl*": "Cl to 1 Al", "Cl*": "Cl to 1 Al and 1 Rh", "H*": "H to 1 Al and 2 Rh"}, "along_the_path": {"before": {"eV_against_the_top_on_the_structures_mesh": -0.23, "parting_Cl1–H2_Å": 1.3, "bonded": "no bond to the slab"}, "top": {"eV_against_the_top_on_the_structures_mesh": 0.0, "parting_Cl1–H2_Å": 1.5, "bonded": "Cl to 1 Al; H to 1 Rh"}, "after": {"eV_against_the_top_on_the_structures_mesh": -0.79, "parting_Cl1–H2_Å": 2.86, "bonded": "Cl to 2 Al and 1 Rh; H to 2 Al and 1 Rh"}}, "at_the_top": {"bonds_to_the_slab_Å": {"Cl1–Al(s)": [2.5], "H2–Rh(s)": [1.89]}, "own_bonds_Å": {"Cl1–H2": 1.5}, "bader_charge_e": -0.28, "bader_charges_e": {"Cl1": -0.45, "H2": 0.18}, "work_function_eV": {"the_layer_alone": 5.66, "with_it": 5.73}, "wavenumbers_cm-1": "356i 87 137 273 440 1083", "to_the_nearest_spectators_Å": ["H2–Cl(l) 2.65", "Cl1–Cl(l) 3.31", "Cl1–Cl(l) 3.65"], "structure_Å": "Cl1 0.00 0.00 2.39; H2 -1.08 -0.20 1.37; Al(s) 0.57 0.05 -0.04; Rh(s) -2.02 -0.07 -0.27; Cl(l) -3.66 -0.72 1.72; Cl(l) 2.93 1.43 1.83; Cl(l) -0.74 -3.54 1.84"}}, "notes": ["In RPBE the reactant lies above the free molecule at this structure, so barriers and rates from that state mean little there."], "doubts": ["The barrier to getting through the layer from the gas has no estimate here, and may be what limits this step.", "Some of these results are doubtful; see the notes after them."], "notes_on_the_results": {"doubts": ["In rev-vdW-DF2 1 of 5 starts of HCl* didn't stay as they were. The lowest of those bonded to a spectator, or changed or pushed off one, 0.06 eV below the given state, which may be short-lived."]}, "run_times": ["a search for a fragment's layers with the learned potential PET-MAD (80 atoms): 2,173 s on 16 vCPUs (AMD EPYC).", "anneals by molecular dynamics, and relaxations with a learned potential, and not DFT (71 atoms): 98 s on one shared H100.", "relaxations with a learned potential, and not DFT (71 atoms): 1 s on one shared H100.", "rev-vdW-DF2 relaxation of a slab in our DFT code, 4 runs (71 atoms): 30 to 61 s each on 16 vCPUs (AMD EPYC).", "rev-vdW-DF2 single point on a slab in our DFT code, with a search for lower electronic states, 3 runs (71 to 73 atoms): 10 to 430 s each on 16 vCPUs (AMD EPYC, Intel Xeon).", "a search for a fragment's poses with the learned potential PET-MAD (66 atoms): 114 s on 16 vCPUs (AMD EPYC).", "a search for a step's saddles with the learned potential PET-MAD, 2 runs (66 to 73 atoms): 743 to 1,299 s each on 16 vCPUs (AMD EPYC, Intel Xeon).", "a search for a fragment's poses among spectators with the learned potential PET-MAD (73 atoms): 188 s on 16 vCPUs (AMD EPYC).", "rev-vdW-DF2 search for a saddle and its ends in our DFT code, with the learned potential PET-MAD choosing the steps (73 atoms): 684 s on 16 vCPUs (AMD EPYC).", "r²SCAN+rVV10 single point on a slab in our DFT code, with a search for lower electronic states, 2 runs (71 to 73 atoms): 119 to 132 s each on 16 vCPUs (AMD EPYC, Intel Xeon).", "optB88-vdW single point on a slab in our DFT code, with a search for lower electronic states, 2 runs (71 to 73 atoms): 26 to 37 s each on 16 vCPUs (AMD EPYC).", "RPBE single point on a slab in our DFT code, with a search for lower electronic states, 2 runs (71 to 73 atoms): 30 to 39 s each on 16 vCPUs (AMD EPYC, Intel Xeon).", "rev-vdW-DF2 force constants of an adsorbate by finite differences in our DFT code (73 atoms): 239 s on 16 vCPUs (Intel Xeon)."]}